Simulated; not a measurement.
{"formula": "InAlAs2", "space_group": "P-4m2", "property": "band gap", "method": {"name": "HSE06, without phonons or spin–orbit coupling, but for the values that name the coupling", "program": "dft", "known_error": "In our tests on 150 semiconductors to which it gave 1 to 4 eV, HSE06 missed the measured gap by 0.3 eV on average, and was up to about 1 eV too narrow in ionic ones."}, "notes": ["In our tests on 16 gaps under 4 eV, HSE06 with the coupling was 0.2 eV narrower than measured on average, and it can be 1 eV narrower in an ionic crystal."], "caution": "The crystal's structure or ground state is in some doubt; see the notes after the results.", "structure": {"cell": {"a": 4.144, "c": 5.875}, "sites": [["In", "1a", 0, 0, 0], ["Al", "1c", 0.5, 0.5, 0.5], ["As", "2g", 0, 0.5, 0.2714]], "relaxed_in": "r²SCAN+rVV10", "starting_structure": "a calculated one, made by putting other elements into a structure from the Materials Project or the Crystallography Open Database and relaxing it with the learned potential PET-OMat"}, "values": {"band_gap_eV": 1.53, "gap_type": "direct", "valence_top_at": "Γ", "conduction_bottom_at": "Γ", "least_direct_gap_eV": 1.53, "band_gap_with_spin_orbit_eV": 1.43}, "ground_state": {"method": "r²SCAN+rVV10", "program": "dft", "energy_above_hull_meV_per_atom": 12, "band_gap_eV": 1.24, "magnetic_order": "none"}, "notes_on_the_results": {"notes": ["The gap with spin–orbit coupling is HSE06's, less the 0.10 eV that the coupling takes from the gap in r²SCAN on this structure.", "The remaining notes are on the crystal's structure and ground state.", "Another structure of this formula, one from Alexandria in space group I-42d, lies 12 meV per atom below the crystal."]}, "run_times": {"this_property": ["HSE06 single point with band energies (4 atoms, 245 k-points, bands at 4 k-points): 21 s on 16 vCPUs (AMD EPYC).", "r²SCAN single point, 2 runs (4 atoms): 4 s (96 k-points) and 5 s (392 k-points) on 4 vCPUs (AMD EPYC).", "r²SCAN single point with band energies, 2 runs (4 atoms, 96 k-points): 3 s (bands at 14 k-points) and 5 s (bands at 78 k-points) on 4 vCPUs (AMD EPYC).", "r²SCAN+SOC single point with band energies (4 atoms, 96 k-points, with a search for the band edges over many further k-points): 8 s on 16 vCPUs (AMD EPYC).", "Together these used 8.9 vCPU-minutes.", "Of these, the runs added for a study of the band edges with spin–orbit coupling (methods run: r²SCAN, r²SCAN+SOC) used 3.3 vCPU-minutes.", "A calculation may also rest on runs that weren't added for it."]}}